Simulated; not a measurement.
{"formula": "TlCd2InCl8", "space_group": "C2/m", "property": "point defect", "of": {"defect": "Cl vacancy", "site": ["Cl", "4i", 0.324, 0, 0.991]}, "method": {"name": "r²SCAN+rVV10 supercell at one k-point, searched from several starting structures in PBEsol, corrected for its size, and set against HSE06's band edges", "program": "VASP 6.6.1, with our DFT code for the band edges and the permittivity, and pydefect 0.10.1 for the correction", "known_error": "Seven anion vacancies' levels were 0.6 eV from measured ones on average; formation energies were 0.5 eV off for Schottky and Frenkel pairs, nearly all in halides, and a like calculation of neutral oxygen vacancies was 0.8 eV off."}, "notes": ["Only the nearest neighbours are listed, so longer bonds may be left out.", "The remaining notes are on the crystal's structure and ground state.", "Without spin–orbit coupling, the gap in r²SCAN+rVV10 of a halide of Tl or Pb is typically about 10% too narrow."], "caution": "Some of these results are doubtful; see the notes after them.", "values": {"stable_charges": null, "transition_levels": null, "formation_energy_with_fermi_level_at_valence_band_top_eV": null, "formation_energy_with_fermi_level_in_mid_gap_eV": null}, "structure": {"cell": {"a": 9.619, "b": 7.914, "c": 8.866, "beta": 103.64}, "sites": [["Tl", "2a", 0, 0, 0], ["Cd", "4i", 0.436, 0, 0.7664], ["In", "2c", 0, 0, 0.5], ["Cl", "4i", 0.2605, 0, 0.5003], ["Cl", "4i", 0.324, 0, 0.991], ["Cl", "8j", 0.0509, 0.2201, 0.7141]], "relaxed_in": "r²SCAN+rVV10", "starting_structure": "a calculated one from the Alexandria database"}, "ground_state": {"method": "r²SCAN+rVV10", "program": "our DFT code", "energy_above_hull_meV_per_atom": 82, "magnetic_order": "none"}, "notes_on_the_results": {"notes": ["Charges from +1 to −1 were calculated, in a supercell of 48 atoms whose images lie 11.4 Å apart. There, at one mean-value k-point, away from Γ, VASP relaxed nine defect structures with PBEsol, and then, with r²SCAN+rVV10, the best at each charge that the defect held. A relaxation stops, often at its first step in the second functional, once it is predicted to gain under 4 meV more in the first or 8 meV in the second, and that gain is counted. One that runs out of steps may have up to 50 meV left. The size correction (after Kumagai and Oba) uses a static permittivity taken as 8.2 to 13.1 by axis. In our DFT code's perturbation theory with r²SCAN a polar vibration is too near zero in frequency to fix the permittivity, and that vibration is taken as real and very soft. Of three sites it is on the one that is lowest at a charge of +1, by 0.33 and 0.45 eV in PBEsol. Its other charges were started only there, and on another site its levels may differ.", "The band edges are HSE06's, by our DFT code, 3.6 eV apart. Aligned by the mean electrostatic potential, HSE06's valence-band top lies 0.38 eV below r²SCAN+rVV10's, and its conduction-band bottom 0.24 eV above r²SCAN+rVV10's, whose gap is 2.96 eV with the supercell's settings. These values leave out spin–orbit coupling, which hardly changes the ground state's gap. Unless it is said below, a deep level stays put while those edges move, so its depth changes by that edge's shift.", "The defect's levels aren't settled, since at a charge of 0 the whole cell rearranged. Started from the same rearrangement, the perfect supercell gains nothing that matters in PBEsol, so the rearrangement is the defect's own, and reaches too far for this cell.", "The study goes on without counting those runs of the defect, so none of the numbers below is settled. As the Fermi level rises through the gap, the defect's charge goes from +1 to 0, then −1. (+1/0) lies 2.91 eV above the valence-band top and 0.67 eV below the conduction-band bottom: its electron traps itself on a single Cd (one with 4 Cl neighbours). That comes from the closed shell's own orbital, counted from the band edge, which avoids the self-interaction that spreads such a carrier. This level moves with that edge, so HSE06's shift is no part of its depth. (0/−1) isn't settled: it comes out 3.22 eV above the valence-band top and 0.37 eV below the conduction-band bottom, but would move towards the trapped electron's level by as much as that one is too deep. The crossing (+1/−1) doesn't depend on that, and lies 3.07 eV above the valence-band top. A missing state could only deepen the donor level.", "At a charge of +1, one Cd atom nearby moves 1.2 Å away from the site, and then has 5 Cl at 2.47 to 2.83 Å. At a charge of −1, one Cd atom nearby moves 1.0 Å towards the site, and then has 4 Cl at 2.66 to 3.24 Å and 1 Cd at 2.81 Å, while one other Cd atom moves 0.6 Å towards the site. At a charge of 0 the defect has the trapped electron. 52% of its orbital is on one Cd, with 23% in all on three Cl nearby. The Cd's 4 bonds to Cl, of 2.47 to 2.56 Å, lengthen by between 0.16 and 0.44 Å. The Cd moves 0.45 Å relative to those neighbours.", "Formation energy, not settled: −0.22 eV with the Fermi level in mid-gap (−2.01 eV at the valence-band top and 0.54 eV at the conduction-band bottom), under the conditions of growth that favour the defect most, with a chemical potential, counted from the element at 0 K, of −1.89 eV for Cl, in equilibrium with solid CdCl₂ from the Materials Project, solid InCl₃ (structure by analogy) and solid CdInCl₃ (structure by analogy). Under the conditions that favour it least, it costs 0.69 eV more. Where the energy is below zero, the defect would form until it had moved the Fermi level. These energies put the crystal 82 meV per atom above its competing phases of other formulas, so it is taken as level with them, which narrows the chemical potentials' range or fixes them.", "At a charge of 0 the defect can capture a hole from the valence-band top, which frees 2.91 eV. Its luminescence isn't settled, since its levels aren't, so these numbers are only for information. The atoms then move, by 18.7 amu^½ Å in mass-weighted distance, and give 1.33 eV to phonons, so the emission peaks at 1.58 eV. Of that relaxation, 0.43 eV is the correction for the cell's size, mostly for the ions' polarisation beyond it. The motion and its forces are only those within the cell. By the forces that set off that motion, the phonons' mean energy is 21 meV, and so the Huang–Rhys factor is 63. That makes the band 0.40 eV wide at half its height in the cold, and 0.63 eV at 300 K. The two states' parabolas cross 0.47 eV up, which is the classical barrier to capture without light. Any error in HSE06's gap passes into these energies.", "At a charge of 0 at least one starting structure didn't settle, or rearranged the whole cell, and is left out.", "These further numbers aren't settled. A state at a charge of 0 isn't counted, since the whole cell rearranged. If it is counted, then by r²SCAN+rVV10's own states, at +1, 0 and −1, without the trapped one, (+1/0) lies 0.57 eV below the conduction-band bottom, and (0/−1) lies 0.47 eV below the conduction-band bottom."]}, "run_times": {"this_property": ["Our DFT code, r²SCAN single point, 2 runs (12 atoms): 9 s (30 k-points) and 20 s (128 k-points) on 4 vCPUs (Intel Xeon).", "Our DFT code, r²SCAN single point with band energies (12 atoms, 30 k-points, bands at 78 k-points): 11 s on 16 vCPUs (Intel Xeon).", "Our DFT code, r²SCAN single point with band energies, 3 runs (12 atoms): from 13 s (30 k-points, bands at 25 k-points) to 14 s (75 k-points, bands at 4 k-points) on 4 vCPUs (Intel Xeon), summing to 40 s.", "Our DFT code, HSE06 single point with band energies (12 atoms, 30 k-points, bands at 2 k-points): 91 s on 16 vCPUs (Intel Xeon).", "Our DFT code, r²SCAN DFPT Γ-point phonons, permittivity and Born charges with their ground state (12 atoms, 30 k-points, further k-points of its own for the field's response): 49 s on 16 vCPUs (Intel Xeon).", "pydefect, finite-size charge corrections, 12 runs: 2 to 5 s each on 4 vCPUs (AMD EPYC), summing to 33 s.", "Its runs, timed or not, include those on the perfect crystal, and any on an element, but not those behind its hull of competing phases."]}}